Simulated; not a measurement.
{"formula": "Ba2MgWO6", "space_group": "Fm-3m", "property": "relaxed structure and ground state", "method": {"name": "optB88-vdW", "program": "VASP 6.6.1", "in_general": "The crystal is relaxed with density functional theory in VASP, a plane-wave PAW code, using optB88-vdW, a nonlocal van der Waals functional, with spin. DFT starts from a learned potential's guess (PET-MAD or PET-OMat) where that lies near the starting structure, and from the starting structure too where the guess goes far. A few collinear magnetic orders are tried wherever a moment survives, and the relaxation keeps the starting symmetry unless such an order lowers it. All this is at 0 K, for perfectly ordered crystals, without zero-point energy, spin–orbit coupling or a Hubbard U. VASP gives the energies, forces and stresses, and our own optimiser moves the atoms and the cell, with the stress corrected for the finite cutoff."}, "structure": {"cell": {"a": 8.137}, "sites": [["Ba", "8c", 0.25, 0.25, 0.25], ["Mg", "4a", 0, 0, 0], ["W", "4b", 0.5, 0.5, 0.5], ["O", "24e", 0.261, 0, 0]], "relaxed_in": "optB88-vdW", "starting_structure": "a measured one from the Crystallography Open Database", "before_relaxation": {"space_group": "Fm-3m", "cell": {"a": 8.108}, "sites": [["Ba", "8c", 0.25, 0.25, 0.25], ["Mg", "4a", 0, 0, 0], ["W", "4b", 0.5, 0.5, 0.5], ["O", "24e", 0.262, 0, 0]]}}, "values": {"volume_Å3_per_atom": 13.47, "density_g_per_cm3": 7.14, "formation_energy_eV_per_atom": -3.072, "band_gap_eV": 2.89, "least_direct_gap_eV": 2.94, "magnetic_order": "none"}, "measured": ["Measured at an unlisted temperature: a = 8.108 Å (Day et al., Journal of Solid State Chemistry, 2011; COD 1563080). The relaxed volume is 1.1% larger. In the measured cell, the relaxed fractional coordinates put every atom within 0.01 Å of its measured place."], "notes_on_the_results": {"notes": ["Relaxed Ba₂MgWO₆: space group Fm-3m, 10 atoms in the primitive cell, 13.47 Å³ per atom, 7.14 g/cm³", "Neighbours: Ba has 12 O at 2.88 Å [BaO₁₂ cuboctahedron]. Mg has 6 O at 2.12 Å [MgO₆ octahedron]. W has 6 O at 1.94 Å [WO₆ octahedron]. O has 1 W at 1.94 Å, 1 Mg at 2.12 Å and 4 Ba at 2.88 Å. The shortest Ba–Mg distance is 3.52 Å and Ba–W 3.52 Å.", "Formation energy: −3.072 eV per atom, from bcc Ba (space group Im-3m), hcp Mg (space group P6_3/mmc), bcc W (space group Im-3m) and O₂ molecules.", "Magnetism: no moments survive from a start with parallel spins.", "Band gap (optB88-vdW): 2.89 eV, indirect, from Γ to X. The least direct gap is 2.94 eV, at X."]}, "run_times": {"this_calculation": ["VASP, optB88-vdW single point, 2 runs (10 atoms): 47 s (4×4×4 k-mesh, spin-polarised, light settings) and 68 s (6×6×6 k-mesh) on 16 vCPUs (AMD EPYC).", "The learned potential PET-OMat, finite-difference Hessian to precondition DFT's relaxation (10 atoms): 9 s on 4 vCPUs (AMD EPYC).", "VASP, optB88-vdW relaxation (10 atoms, 4×4×4 k-mesh, 3 steps): 88 s on 16 vCPUs (AMD EPYC).", "VASP, optB88-vdW single point with band energies (10 atoms, 4×4×4 k-mesh, bands at 50 k-points): 81 s on 16 vCPUs (AMD EPYC).", "Together these used 76 vCPU-minutes."]}}